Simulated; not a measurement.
{"formula": "Na2TaNbTe4", "space_group": "P-6m2", "property": "effective masses", "method": {"name": "r²SCAN+rVV10 without spin–orbit coupling or phonons, as the bare bands' conductivity masses, averaged over each edge's carriers at 300 K", "program": "The DFT code and BoltzTraP2 26.3.1", "known_error": "In our tests against HSE06 with spin–orbit coupling, r²SCAN's mean masses were 8% off for the electrons of 12 semiconductors and 13% off for the holes of nine, which were mostly too light."}, "notes": ["A carrier's mass is the harmonic mean over directions.", "The distance to the next band is the least at one k-point, among the states within 0.1 eV of the edge.", "Spin–orbit coupling on its heavy atoms can change the masses markedly.", "Coordinates of k are in the reciprocal axes of the conventional cell.", "The remaining notes are on the crystal's structure and ground state.", "Without spin–orbit coupling, a narrow gap in r²SCAN+rVV10 of a compound of Sb, Te, Hg or Tl can be too wide as well as too narrow.", "With spin–orbit coupling a gap in r²SCAN+rVV10 is usually too narrow, so it needn't be nearer the real one than the gap without."], "structure": {"cell": {"a": 3.789, "c": 16.037}, "sites": [["Na", "2g", 0, 0, 0.2497], ["Ta", "1a", 0, 0, 0], ["Nb", "1b", 0, 0, 0.5], ["Te", "2h", "1/3", "2/3", 0.1094], ["Te", "2i", "2/3", "1/3", 0.3899]], "relaxed_in": "r²SCAN+rVV10", "starting_structure": "a calculated one from the Open Quantum Materials Database"}, "values": {"electron_mass_mₑ": 0.54, "electron_masses_by_direction_mₑ": {"in the ab plane": 0.69, "along c": 0.38}, "electron_density_of_states_mass_mₑ": 1.8, "effective_density_of_conduction_states_at_300_K_per_cm3": 6e+19, "conduction_bottom_at": "near k = (0.18, 0.17, 0)", "distance_to_the_next_conduction_band_eV": 0.49, "hole_mass_mₑ": 0.51, "hole_masses_by_direction_mₑ": {"in the ab plane": 0.36, "along c": 2.6}, "hole_density_of_states_mass_mₑ": 1.3, "effective_density_of_valence_states_at_300_K_per_cm3": 3.9e+19, "valence_top_at": "H", "distance_to_the_next_valence_band_eV": 0.16}, "ground_state": {"method": "r²SCAN+rVV10", "program": "dft", "energy_above_hull_meV_per_atom": 26, "magnetic_order": "none"}, "run_times": {"this_property": ["r²SCAN+rVV10 single point with band energies, 3 runs (8 atoms, 128 k-points): from 11 s (bands at 1 k-point) to 21 s (bands at 32 k-points) on 4 vCPUs (Intel Xeon), summing to 47 s.", "r²SCAN+rVV10 single point with band energies, 4 runs (8 atoms, 128 k-points): from 12 s (bands at 157 k-points) to 38 s (bands at 320 k-points) on 16 vCPUs (Intel Xeon), summing to 96 s.", "BoltzTraP2, band interpolation and Boltzmann transport (8 atoms, 4 bands, 398 irreducible k-points): 25 s on 4 vCPUs (AMD EPYC).", "Together these used 30 vCPU-minutes."]}}